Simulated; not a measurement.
{"formula": "LaAgO2", "space_group": "P6_3/mmc", "property": "effective masses", "method": {"name": "r²SCAN without spin–orbit coupling or phonons, as the bare bands' conductivity masses, averaged over each edge's carriers at 300 K", "program": "The DFT code and BoltzTraP2 26.3.1", "known_error": "We have no test on bands as narrow as its holes', whose masses depend strongly on the functional, and whose real carriers often hop as small polarons, while in our tests the electrons' masses of 12 semiconductors were 8% off HSE06's."}, "notes": ["A carrier's mass is the harmonic mean over directions.", "The distance to the next band is the least at one k-point, among the states within 0.1 eV of the edge.", "The remaining notes are on the crystal's structure and ground state.", "r²SCAN puts Cu's and Ag's filled d levels too high, so such a compound's gap is typically 0.8 to 1.5 eV too narrow, and can close."], "caution": "Some of these results are doubtful; see the notes after them.", "structure": {"cell": {"a": 3.82, "c": 12.306}, "sites": [["Ag", "2c", "1/3", "2/3", 0.25], ["La", "2a", 0, 0, 0], ["O", "4f", "1/3", "2/3", 0.0843]], "relaxed_in": "r²SCAN", "starting_structure": "a calculated one from the Materials Project"}, "values": {"electron_mass_mₑ": 0.83, "electron_masses_by_direction_mₑ": {"in the ab plane": 0.99, "along c": 0.63}, "electron_density_of_states_mass_mₑ": 0.82, "effective_density_of_conduction_states_at_300_K_per_cm3": 1.9e+19, "conduction_bottom_at": "Γ", "distance_to_the_next_conduction_band_eV": 0.59, "hole_mass_mₑ": 3.8, "hole_masses_by_direction_mₑ": {"in the ab plane": 3.5, "along c": 4.7}, "hole_density_of_states_mass_mₑ": 19, "effective_density_of_valence_states_at_300_K_per_cm3": 2e+21, "valence_top_at": "K", "distance_to_the_next_valence_band_eV": 0.0}, "ground_state": {"method": "r²SCAN", "program": "dft", "energy_above_hull_meV_per_atom": 23, "magnetic_order": "none"}, "notes_on_the_results": {"notes": ["HSE06 puts the valence top at H, so the holes' masses may differ from these.", "With spin–orbit coupling the valence top is at M, so the holes' masses may differ from these.", "A check of the slopes at some points suggests that the interpolation makes the holes about 9% too light."]}, "run_times": {"this_property": ["r²SCAN single point with band energies, 2 runs (8 atoms, 72 k-points): 7 s (bands at 48 k-points) and 15 s (bands at 138 k-points) on 4 vCPUs (AMD EPYC).", "r²SCAN single point with band energies, 4 runs (8 atoms, 72 k-points): from 7 s (bands at 244 k-points) to 10 s (bands at 320 k-points) on 16 vCPUs (AMD EPYC), summing to 33 s.", "BoltzTraP2, band interpolation and Boltzmann transport (8 atoms, 8 bands, 640 irreducible k-points): 56 s on 4 vCPUs (Intel Xeon).", "Together these used 14 vCPU-minutes."]}}